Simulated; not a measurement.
{"formula": "Mn2Ga2Sn", "space_group": "C2/m", "property": "magnetic ground state among collinear orders", "method": {"name": "r²SCAN", "program": "dft", "known_error": "On metals of V to Ni other than oxides and halides in our tests, it told rightly whether a magnet has a net moment or is an antiferromagnet in 82 of 96, made strong magnets' net moments 14% too large on average, and gave moments to 13 of 22 that have no magnetic order. Its competing phases and elements may have used one too. Put on one zero, their energies agreed within 0.13 meV per atom in nine of ten, but about one magnetic run in fifty ended in another state."}, "notes": ["The moments are spins alone, and a site's is that within a sphere whose radius is about 0.4 of its atom's shortest bond.", "The values with spin–orbit coupling rest on a further run, with no atom moved and the spins started along c. All the others leave it out.", "r²SCAN puts grey tin, the reference for Sn, about 0.1 eV per atom too far below white tin, the metal (against the real difference in Mehl et al., arXiv:2010.07168). So a metal's formation energy can be about 0.1 eV too high for each Sn atom, as our fit to measured intermetallics also finds, with a wide scatter. That changes its energy above the hull only where elemental Sn is a competing phase.", "r²SCAN can give a metal moments that are too large, or that the real one lacks, and can choose the wrong order.", "r²SCAN's large moments on Mn made several metals' volumes over 5% too large in our tests."], "caution": "Some of these results are doubtful; see the notes after them.", "values": {"magnetic_order": "antiferromagnetic", "kind_of_order_is_decided_in_this_method": true, "net_moment_μB_per_formula_unit": 0.0, "site_moments_μB": {"Mn": [3.37, -3.37]}, "with_spin_orbit": {"sizes_of_spin_moments_μB": {"Mn": 3.36}}, "without_it_on_the_same_k_points": {"sizes_of_spin_moments_μB": {"Mn": 3.36}}, "list_of_orders": [{"order": "the ground state's order (spins opposed in 1/3 of the Mn–Mn pairs at 2.87 Å, 2/3 at 4.57 Å and all at 5.29 Å)", "energy_meV_per_magnetic_atom": -42}, {"order": "spins opposed in 1/3 of the Mn–Mn pairs at 2.87 Å, 2/3 at 4.57 Å and 2/3 at 5.29 Å", "energy_meV_per_magnetic_atom": -30}, {"order": "spins opposed in 2/3 of the Mn–Mn pairs at 2.87 Å, 1/3 at 4.57 Å and none at 5.29 Å", "energy_meV_per_magnetic_atom": -28}, {"order": "spins opposed in none of the Mn–Mn pairs at 2.87 Å, all at 4.57 Å and none at 5.29 Å", "energy_meV_per_magnetic_atom": -26}, {"order": "parallel spins", "energy_meV_per_magnetic_atom": 0}, {"order": "spins opposed in all of the Mn–Mn pairs at 2.87 Å, none at 4.57 Å and all at 5.29 Å", "energy_meV_per_magnetic_atom": 90}]}, "structure": {"cell": {"a": 8.183, "b": 4.295, "c": 5.103, "beta": 94.6}, "sites": [["Mn", "4i", 0.3304, 0, 0.1343], ["Ga", "4i", 0.3359, 0, 0.6298], ["Sn", "2a", 0, 0, 0]], "relaxed_in": "r²SCAN", "starting_structure": "a guess, made by putting other elements into a known structure and scaling its cell"}, "ground_state": {"method": "r²SCAN", "program": "dft", "energy_above_hull_meV_per_atom": 168}, "notes_on_the_results": {"notes": ["By their coarse meshes of k-points, the list's energies can be several meV off.", "The crystal's relaxation began in space group P-3m1 with 5 atoms in the primitive cell, and didn't keep that symmetry.", "Spins are parallel out to 2.82 Å, and opposed in all of the Mn–Mn pairs at 3.19 Å and in none at 4.30 Å.", "This is the lowest state found from nine collinear starts. The list's distances and energies, per Mn, are from rougher runs with fewer k-points, on the structure relaxed from parallel spins. With the two compared states relaxed and with the full k-points, this state lies 97 meV per Mn below parallel spins. The list leaves out further states, from −24 up.", "By our own fit to the orders' energies, the couplings compete. So a non-collinear order, which this search leaves out, may be lower.", "This order ends lower than in the list, after a relaxation that strains the crystal by up to 8.1% and shifts atoms by up to 0.04 Å."]}}